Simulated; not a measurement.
{"formula": "MnCo", "space_group": "Imma", "property": "orbital make-up of the electronic states", "method": {"name": "r²SCAN, with Löwdin's projections of the states", "program": "our DFT code", "known_error": "In our tests on 61 crystals, our DFT code and VASP agreed within 0.05 eV on a centre and 1 point on a share nine times in ten, but another choice of orbitals often changes a share by 10 to 60% of itself, and typically moves a centre by 0.1 eV, or by 0.3 for an early metal's d and 0.7 for a metal's p."}, "notes": ["Our DFT code projects the states on free atoms' orbitals, made orthogonal by Löwdin's method, and our own script averages over energy, so counts and shares are approximate.", "A shell's centre is the mean energy of the middle 80% of its filled states, over all its element's atoms, and its marks are the means around their 10% and 90% points. Its count includes its share of the bonds, so a formally empty shell has one too.", "Energies are from the Fermi level, and states are counted down to −12 eV. A shell may have gaps between its marks, so its centre is a mean and needn't be a level. Weight in a distant band can pull a mark far out, and the centre too.", "Densities of states are of both spins, and are converged to about 5%, except beside narrow peaks and in dips. Those at the Fermi level are averaged over about 0.1 eV, so beside a steep edge they take in its tail.", "The rest of the states lies in shells that aren't named, such as most elements' outer s, or in no orbital, as between the atoms. Most metals' empty p shells aren't projected on, so their neighbours' counts and shares take in part of that weight.", "The remaining notes are on the crystal's structure and ground state.", "r²SCAN puts the magnetic metals Cr, Fe and Co too low in energy beside many of their compounds, so one that has been made can seem unstable, most of all where that element is among its competing phases.", "r²SCAN can give a metal moments that are too large, or that the real one lacks, and can choose the wrong order.", "r²SCAN's large moments on Mn made several metals' volumes over 5% too large in our tests."], "caution": "The crystal's structure or ground state is in some doubt; see the notes after the results.", "values": {"filled_shells": {"Mn 3d": {"electrons_per_atom": 5.7, "centre_eV": -2.12, "lower_mark_eV": -4.2, "upper_mark_eV": -0.7}, "Co 3d": {"electrons_per_atom": 7.8, "centre_eV": -2.19, "lower_mark_eV": -4.1, "upper_mark_eV": -0.7}}, "states_at_the_fermi_level_per_eV_per_atom": 0.46, "mean_states_per_eV_per_atom_in_ranges_from_the_fermi_level": {"−1.5 to 0 eV": 1.64, "−0.3 to 0 eV": 0.66, "0 to 0.3 eV": 0.37, "0 to 1.5 eV": 0.44}, "shares_at_the_fermi_level_percent": {"Co 3d": 42, "Mn 3d": 34, "the rest": 24}, "states_at_the_fermi_level_per_eV_per_atom_of_its_element": {"Mn 3d": 0.31, "Co 3d": 0.39}}, "structure": {"cell": {"a": 2.883, "b": 4.098, "c": 8.394}, "sites": [["Mn", "4e", 0, 0.25, 0.1117], ["Co", "4e", 0, 0.25, 0.6374]], "relaxed_in": "r²SCAN", "starting_structure": "a calculated one from the Alexandria database"}, "ground_state": {"method": "r²SCAN", "program": "our DFT code", "energy_above_hull_meV_per_atom": 90, "magnetic_order": "ferromagnetic"}, "notes_on_the_results": {"notes": ["Within 1.5 eV of the Fermi level the density of states, per eV and atom and averaged over about 0.1 eV, is highest (2.41) at −1.35 eV. It stays above half of that from −2.33 to −0.43 eV, which reaches beyond those 1.5 eV. Within 1.5 eV of the Fermi level it is lowest (0.34) at +0.20 eV.", "The remaining notes are on the crystal's structure and ground state.", "The crystal's relaxation began in space group C2/m with 4 atoms in the primitive cell, and ended within 0.03 Å of the higher symmetry of space group Imma.", "Another structure of this formula, one from the Materials Project in space group Pm-3m, lies 20 meV per atom below the crystal."]}, "run_times": {"this_property": ["Our DFT code, r²SCAN single point with density of states (4 atoms, 13×13×13 k-mesh, 24×24×24 k-mesh for the density of states, spin-polarised): 61 s on 16 vCPUs (Intel Xeon)."]}}